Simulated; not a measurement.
{"formula": "SrSnTeO6", "space_group": "P312", "property": "point defect", "of": {"defect": "O vacancy"}, "method": {"name": "HSE06 supercell at one k-point, with the atoms held where r²SCAN left them after a search in PBEsol, and corrected for its size", "program": "VASP 6.6.1, with our DFT code for the band gap and the permittivities, and pydefect 0.10.1 for the correction", "known_error": "Seven anion vacancies' levels were 0.5 eV from measured ones on average."}, "notes": ["Charges from +2 to 0 were calculated, in a supercell of 72 atoms whose images lie 10.6 Å apart. There, at one mean-value k-point, away from Γ, VASP relaxed six defect structures with PBEsol, and then, with r²SCAN, the best at each charge that the defect held. A relaxation stops, often at its first step in the second functional, once it is predicted to gain under 4 meV more in the first or 8 meV in the second, and that gain is counted. One that runs out of steps may have up to 50 meV left. The size correction (after Kumagai and Oba) uses a static permittivity of 7.1 to 9.5 by axis.", "VASP then ran HSE06 on three of the defect's structures and on the perfect cell, with the atoms held. Those are the states that were stable in r²SCAN or might become so, and the hybrid hasn't tested any other charge. The valence-band top is the perfect cell's highest level, moved by r²SCAN's step from its k-point to the true top, and the gap of 4.6 eV is HSE06's by our DFT code. These values leave out spin–orbit coupling, which hardly changes the ground state's gap.", "The remaining notes are on the crystal's structure and ground state.", "The gap in r²SCAN is typically 20 to 30% too narrow, by our tests."], "caution": "Some of these results are doubtful; see the notes after them.", "values": {"host_band_gap_eV": 4.59, "stable_charges": [2, 1, 0], "further_charges_may_be_stable": true, "transition_levels": [{"charges": "+2/+1", "above_valence_band_eV": 2.06, "below_conduction_band_eV": 2.54}, {"charges": "+1/0", "above_valence_band_eV": 2.33, "below_conduction_band_eV": 2.26}]}, "structure": {"cell": {"a": 5.319, "c": 5.368}, "sites": [["Sr", "1a", 0, 0, 0], ["Sn", "1d", "1/3", "2/3", 0.5], ["Te", "1f", "2/3", "1/3", 0.5], ["O", "6l", 0.3847, 0.0186, 0.705]], "relaxed_in": "r²SCAN", "starting_structure": "a calculated one, made by putting other elements into a structure from the Materials Project or the Crystallography Open Database and relaxing it with the learned potential PET-OMat"}, "ground_state": {"method": "r²SCAN", "program": "our DFT code", "energy_above_hull_meV_per_atom": 0, "magnetic_order": "none"}, "notes_on_the_results": {"notes": ["As the Fermi level rises through the gap, the defect's charge goes from +2 to +1, then 0. (+2/+1) lies 2.06 eV above the valence-band top and 2.54 eV below the conduction-band bottom. (+1/0) lies 2.33 eV above the valence-band top and 2.26 eV below the conduction-band bottom. No negative state was found to be stable in the gap.", "Counting from the valence-band top, the study from r²SCAN's energies, in the same gap, has (+2/+1) at 1.94 eV; (+1/0) at 2.35 eV.", "At a charge of +2, its nearest Te (at first 1.94 Å away) moves about 0.3 Å outwards, and its nearest Sn (at first 2.07 Å away) moves about 0.3 Å outwards. At a charge of +1, with one unpaired electron and 93% of the atoms' spin on four O and one Te, its nearest Te (at first 1.94 Å away) moves about 0.05 Å outwards, and its nearest Sn (at first 2.07 Å away) moves about 0.3 Å outwards. At a charge of 0, its nearest Te (at first 1.94 Å away) moves about 0.2 Å inwards, and its nearest Sn (at first 2.07 Å away) moves about 0.2 Å outwards.", "No run was made at a negative charge, since the search stops where PBEsol shows no level of the defect's own for more electrons, so such a state isn't ruled out.", "HSE06 often makes so wide a gap too narrow, by a few tenths of an eV or, in the widest, by over 2 eV, so levels may lie further from one edge or both than is given, and one just inside the true gap may be missed."]}, "run_times": {"this_property": ["Our DFT code, r²SCAN single point (9 atoms, 81 k-points): 8 s on 4 vCPUs (AMD EPYC).", "Our DFT code, HSE06 single point with band energies (9 atoms, 4×4×4 k-mesh, bands at 1 k-point): 14 s on 16 vCPUs (Intel Xeon).", "Our DFT code, r²SCAN single point with band energies (9 atoms, 6×6×6 k-mesh, bands at 4 k-points): 16 s on 4 vCPUs (Intel Xeon Platinum 8259CL).", "Our DFT code, r²SCAN DFPT Γ-point phonons, permittivity and Born charges with their ground state (9 atoms, 81 k-points, further k-points of its own for the field's response): 53 s on 4 vCPUs (Intel Xeon 6975P-C).", "pydefect, finite-size charge corrections, 8 runs: 2 to 3 s each on 4 vCPUs, summing to 18 s.", "Its runs, timed or not, include those on the perfect crystal, and the semilocal search for the defect's structures."]}}